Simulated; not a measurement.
{"formula": "BaSm2Ti4O12", "space_group": "Pm", "property": "relaxed structure and ground state", "method": {"name": "r²SCAN0", "program": "our DFT code", "in_general": "The crystal is relaxed with density functional theory in our DFT code, a plane-wave PAW code, using r²SCAN0, a hybrid of r²SCAN with a quarter of exact exchange, with spin. DFT starts from a learned potential's guess (PET-MAD or PET-OMat) where that lies near the starting structure, and from the starting structure too where the guess goes far. A few collinear magnetic orders are tried wherever a moment survives, and the relaxation keeps the starting symmetry unless such an order lowers it. All this is at 0 K, for perfectly ordered crystals, without zero-point energy, spin–orbit coupling, a Hubbard U or long-range dispersion forces. Here r²SCAN relaxes each crystal first and searches its magnetic orders. r²SCAN0 then relaxes it again on a coarser k-mesh, and its energy is corrected to the usual mesh by the change that r²SCAN shows between the two. In HSE06, where we tested it, that leaves an error of about 2 meV per atom in an insulator, and up to 20 in a metal. Where both functionals give a crystal no moments and a gap of over 0.15 eV, and r²SCAN shows that the coarser mesh displaces its structure, that is corrected in the same way.", "caveats": ["Sm's empty 4f level may really lie below the conduction band, and narrow the gap.", "r²SCAN0 is meant for wide gaps. In our tests, those that it put under 5 eV were 0.8 eV too wide on average.", "Holding 4f in the core can leave false steps in formation energy against La and Lu, which keep it in the valence. We haven't measured them in r²SCAN0. A frozen 4f shell overstates the lanthanides' contraction. In our r²SCAN tests against measured cells, insulators' volumes were typically 2% too large with Pr or Nd and 1 to 2% too small with Dy to Tm, against 0.5% too large with Y, La or Lu.", "The real crystal is orthorhombic, with some Ba and some vacancies on the Sm sites at random. This is an ordered model of it.", "Our PAW files hold the 4f electrons of Sm in the core, as those of a trivalent ion, so its 4f moments and levels are left out unless a method treats that shell by name."]}, "notes": ["Sm is calculated as trivalent, with its 4f electrons held in the core, so their moment and levels are left out. Its PAW file is pslibrary's, regenerated by Quantum ESPRESSO 7.5's atomic code with an added f projector that was set by agreement with VASP."], "values": {"volume_Å3_per_atom": 11.98, "density_g_per_cm3": 5.99, "formation_energy_eV_per_atom": -3.577, "band_gap_eV": 4.9, "least_direct_gap_eV": 4.9, "magnetic_order_without_4f_moments": "none"}, "structure": {"cell": {"a": 12.112, "b": 7.576, "c": 22.334, "beta": 90.39}, "sites": [["Ba", "1a", 0.0012, 0, -0.0006], ["Ba", "1a", 0.1036, 0, 0.2687], ["Ba", "1a", 0.299, 0, 0.6435], ["Ba", "1a", 0.6144, 0, 0.1528], ["Ba", "1a", 0.8024, 0, 0.7599], ["Ba", "1b", 0.1139, 0.5, 0.2563], ["Ba", "1b", 0.3033, 0.5, 0.633], ["Ba", "1b", 0.5995, 0.5, 0.1378], ["Ba", "1b", 0.798, 0.5, 0.7495], ["Sm", "1a", 0.1156, 0, 0.8243], ["Sm", "1a", 0.2021, 0, 0.4544], ["Sm", "1a", 0.3001, 0, 0.0739], ["Sm", "1a", 0.4001, 0, 0.9056], ["Sm", "1a", 0.5123, 0, 0.405], ["Sm", "1a", 0.6022, 0, 0.5706], ["Sm", "1a", 0.7089, 0, 0.9565], ["Sm", "1a", 0.7865, 0, 0.323], ["Sm", "1a", 0.9002, 0, 0.4995], ["Sm", "1b", 0.012, 0.5, 0.9955], ["Sm", "1b", 0.103, 0.5, 0.826], ["Sm", "1b", 0.2084, 0.5, 0.4423], ["Sm", "1b", 0.2881, 0.5, 0.0769], ["Sm", "1b", 0.4077, 0.5, 0.8956], ["Sm", "1b", 0.6128, 0.5, 0.5739], ["Sm", "1b", 0.7066, 0.5, 0.9434], ["Sm", "1b", 0.7953, 0.5, 0.3265], ["Sm", "1b", 0.8963, 0.5, 0.4913], ["Ti", "2c", 0.0009, 0.2495, 0.3857], ["Ti", "2c", 0.0426, 0.2497, 0.7086], ["Ti", "2c", 0.0838, 0.2511, 0.1178], ["Ti", "2c", 0.1032, 0.2547, 0.5549], ["Ti", "2c", 0.206, 0.2498, 0.9466], ["Ti", "2c", 0.3085, 0.2494, 0.3441], ["Ti", "2c", 0.3198, 0.2461, 0.7838], ["Ti", "2c", 0.3608, 0.2487, 0.1912], ["Ti", "2c", 0.4045, 0.2561, 0.5112], ["Ti", "2c", 0.5047, 0.2517, 0.0128], ["Ti", "2c", 0.5429, 0.2493, 0.6878], ["Ti", "2c", 0.5804, 0.2541, 0.2884], ["Ti", "2c", 0.6038, 0.2437, 0.8416], ["Ti", "2c", 0.6943, 0.26, 0.4493], ["Ti", "2c", 0.8036, 0.2556, 0.0596], ["Ti", "2c", 0.8197, 0.2536, 0.6115], ["Ti", "2c", 0.8613, 0.2523, 0.2128], ["Ti", "2c", 0.903, 0.2502, 0.8823], ["O", "1a", 0.0275, 0, 0.401], ["O", "1a", 0.0417, 0, 0.7277], ["O", "1a", 0.1018, 0, 0.0993], ["O", "1a", 0.0773, 0, 0.5402], ["O", "1a", 0.2288, 0, 0.9692], ["O", "1a", 0.2701, 0, 0.3511], ["O", "1a", 0.2967, 0, 0.7732], ["O", "1a", 0.3869, 0, 0.17], ["O", "1a", 0.4336, 0, 0.5021], ["O", "1a", 0.4641, 0, 1.0067], ["O", "1a", 0.5186, 0, 0.6732], ["O", "1a", 0.6103, 0, 0.2766], ["O", "1a", 0.6372, 0, 0.8447], ["O", "1a", 0.6831, 0, 0.471], ["O", "1a", 0.8131, 0, 0.0524], ["O", "1a", 0.8037, 0, 0.5894], ["O", "1a", 0.8582, 0, 0.224], ["O", "1a", 0.8747, 0, 0.8896], ["O", "1b", 0.0212, 0.5, 0.7239], ["O", "1b", 0.1107, 0.5, 0.1229], ["O", "1b", 0.1319, 0.5, 0.5538], ["O", "1b", 0.1924, 0.5, 0.9248], ["O", "1b", 0.3101, 0.5, 0.3483], ["O", "1b", 0.3057, 0.5, 0.8074], ["O", "1b", 0.3589, 0.5, 0.1752], ["O", "1b", 0.367, 0.5, 0.5107], ["O", "1b", 0.5333, 0.5, -0.0038], ["O", "1b", 0.5432, 0.5, 0.671], ["O", "1b", 0.5996, 0.5, 0.3029], ["O", "1b", 0.5822, 0.5, 0.8566], ["O", "1b", 0.7293, 0.5, 0.4287], ["O", "1b", 0.77, 0.5, 0.0493], ["O", "1b", 0.7944, 0.5, 0.623], ["O", "1b", 0.889, 0.5, 0.2303], ["O", "1b", 0.936, 0.5, 0.8961], ["O", "1b", 0.9611, 0.5, 0.3907], ["O", "2c", 0.0186, 0.2321, 0.1894], ["O", "2c", 0.0551, 0.2218, 0.9172], ["O", "2c", 0.0738, 0.2846, 0.4691], ["O", "2c", 0.1235, 0.2447, 0.642], ["O", "2c", 0.1421, 0.2901, 0.3572], ["O", "2c", 0.1587, 0.3022, 0.0252], ["O", "2c", 0.1632, 0.2679, 0.7653], ["O", "2c", 0.2422, 0.2354, 0.1333], ["O", "2c", 0.2512, 0.1895, 0.8681], ["O", "2c", 0.2544, 0.2007, 0.5412], ["O", "2c", 0.278, 0.2413, 0.2565], ["O", "2c", 0.323, 0.2354, 0.4308], ["O", "2c", 0.3619, 0.286, 0.9655], ["O", "2c", 0.3882, 0.2721, 0.712], ["O", "2c", 0.4355, 0.2767, 0.0836], ["O", "2c", 0.4477, 0.2259, 0.8345], ["O", "2c", 0.4555, 0.2048, 0.3333], ["O", "2c", 0.4662, 0.258, 0.5869], ["O", "2c", 0.5141, 0.2687, 0.2133], ["O", "2c", 0.5469, 0.2829, 0.4743], ["O", "2c", 0.5783, 0.2166, 0.9287], ["O", "2c", 0.6244, 0.2521, 0.7558], ["O", "2c", 0.6463, 0.2078, 0.0421], ["O", "2c", 0.6597, 0.196, 0.3703], ["O", "2c", 0.6637, 0.2295, 0.6342], ["O", "2c", 0.7393, 0.2682, 0.2639], ["O", "2c", 0.7436, 0.3071, 0.5291], ["O", "2c", 0.7573, 0.3016, 0.857], ["O", "2c", 0.7804, 0.2618, 0.144], ["O", "2c", 0.8314, 0.2638, 0.9696], ["O", "2c", 0.8571, 0.2159, 0.4311], ["O", "2c", 0.8891, 0.229, 0.6843], ["O", "2c", 0.9321, 0.2265, 0.3129], ["O", "2c", 0.9439, 0.2747, 0.5623], ["O", "2c", 0.9581, 0.2885, 0.0676], ["O", "2c", 0.9617, 0.2462, 0.8081]], "relaxed_in": "r²SCAN0", "starting_structure": "a guess, made by putting Sm into the structure of BaNd2Ti4O12 from the Crystallography Open Database", "before_relaxation": {"space_group": "Pm", "cell": {"a": 12.166, "b": 7.673, "c": 22.281, "beta": 90}, "sites": [["Ba", "1a", 0, 0, 0], ["Ba", "1a", 0.108, 0, 0.2588], ["Ba", "1a", 0.291, 0, 0.6445], ["Ba", "1a", 0.615, 0, 0.1445], ["Ba", "1a", 0.798, 0, 0.7588], ["Ba", "1b", 0.115, 0.5, 0.2521], ["Ba", "1b", 0.298, 0.5, 0.6378], ["Ba", "1b", 0.608, 0.5, 0.1378], ["Ba", "1b", 0.791, 0.5, 0.7521], ["Sm", "1a", 0.11, 0, 0.8262], ["Sm", "1a", 0.201, 0, 0.4522], ["Sm", "1a", 0.297, 0, 0.0684], ["Sm", "1a", 0.402, 0, 0.901], ["Sm", "1a", 0.504, 0, 0.401], ["Sm", "1a", 0.609, 0, 0.5684], ["Sm", "1a", 0.705, 0, 0.9522], ["Sm", "1a", 0.796, 0, 0.3262], ["Sm", "1a", 0.906, 0, 0.5], ["Sm", "1b", 0.004, 0.5, 0.9956], ["Sm", "1b", 0.109, 0.5, 0.8282], ["Sm", "1b", 0.205, 0.5, 0.4444], ["Sm", "1b", 0.296, 0.5, 0.0704], ["Sm", "1b", 0.406, 0.5, 0.8966], ["Sm", "1b", 0.61, 0.5, 0.5704], ["Sm", "1b", 0.701, 0.5, 0.9444], ["Sm", "1b", 0.797, 0.5, 0.3282], ["Sm", "1b", 0.902, 0.5, 0.4956], ["Ti", "2c", 0.004, 0.265, 0.3826], ["Ti", "2c", 0.0379, 0.252, 0.7091], ["Ti", "2c", 0.088, 0.263, 0.1119], ["Ti", "2c", 0.103, 0.259, 0.5574], ["Ti", "2c", 0.203, 0.25, 0.9483], ["Ti", "2c", 0.303, 0.241, 0.3392], ["Ti", "2c", 0.318, 0.237, 0.7847], ["Ti", "2c", 0.3681, 0.248, 0.1875], ["Ti", "2c", 0.402, 0.235, 0.514], ["Ti", "2c", 0.504, 0.235, 0.014], ["Ti", "2c", 0.5379, 0.248, 0.6875], ["Ti", "2c", 0.588, 0.237, 0.2847], ["Ti", "2c", 0.603, 0.241, 0.8392], ["Ti", "2c", 0.703, 0.25, 0.4483], ["Ti", "2c", 0.803, 0.259, 0.0574], ["Ti", "2c", 0.818, 0.263, 0.6119], ["Ti", "2c", 0.8681, 0.252, 0.2091], ["Ti", "2c", 0.902, 0.265, 0.8826], ["O", "1a", 0.03, 0, 0.3713], ["O", "1a", 0.047, 0, 0.7303], ["O", "1a", 0.079, 0, 0.1013], ["O", "1a", 0.104, 0, 0.5483], ["O", "1a", 0.225, 0, 0.9703], ["O", "1a", 0.272, 0, 0.3413], ["O", "1a", 0.287, 0, 0.7773], ["O", "1a", 0.402, 0, 0.1603], ["O", "1a", 0.421, 0, 0.4913], ["O", "1a", 0.485, 0, 0.9913], ["O", "1a", 0.504, 0, 0.6603], ["O", "1a", 0.619, 0, 0.2773], ["O", "1a", 0.634, 0, 0.8413], ["O", "1a", 0.681, 0, 0.4703], ["O", "1a", 0.802, 0, 0.0483], ["O", "1a", 0.827, 0, 0.6013], ["O", "1a", 0.859, 0, 0.2303], ["O", "1a", 0.876, 0, 0.8713], ["O", "1b", 0.004, 0.5, 0.7363], ["O", "1b", 0.119, 0.5, 0.1193], ["O", "1b", 0.134, 0.5, 0.5553], ["O", "1b", 0.181, 0.5, 0.9263], ["O", "1b", 0.302, 0.5, 0.3483], ["O", "1b", 0.327, 0.5, 0.7953], ["O", "1b", 0.359, 0.5, 0.1663], ["O", "1b", 0.376, 0.5, 0.5253], ["O", "1b", 0.53, 0.5, 0.0253], ["O", "1b", 0.547, 0.5, 0.6663], ["O", "1b", 0.579, 0.5, 0.2953], ["O", "1b", 0.604, 0.5, 0.8483], ["O", "1b", 0.725, 0.5, 0.4263], ["O", "1b", 0.772, 0.5, 0.0553], ["O", "1b", 0.787, 0.5, 0.6193], ["O", "1b", 0.902, 0.5, 0.2363], ["O", "1b", 0.921, 0.5, 0.9053], ["O", "1b", 0.985, 0.5, 0.4053], ["O", "2c", 0.032, 0.237, 0.1903], ["O", "2c", 0.055, 0.214, 0.9223], ["O", "2c", 0.072, 0.252, 0.4703], ["O", "2c", 0.119, 0.214, 0.6493], ["O", "2c", 0.145, 0.28, 0.3553], ["O", "2c", 0.146, 0.32, 0.0213], ["O", "2c", 0.163, 0.287, 0.7653], ["O", "2c", 0.243, 0.213, 0.1313], ["O", "2c", 0.26, 0.18, 0.8753], ["O", "2c", 0.261, 0.22, 0.5413], ["O", "2c", 0.287, 0.286, 0.2473], ["O", "2c", 0.334, 0.248, 0.4263], ["O", "2c", 0.351, 0.286, 0.9743], ["O", "2c", 0.374, 0.263, 0.7063], ["O", "2c", 0.439, 0.249, 0.0873], ["O", "2c", 0.452, 0.244, 0.8263], ["O", "2c", 0.454, 0.244, 0.3263], ["O", "2c", 0.467, 0.249, 0.5873], ["O", "2c", 0.532, 0.263, 0.2063], ["O", "2c", 0.555, 0.286, 0.4743], ["O", "2c", 0.572, 0.248, 0.9263], ["O", "2c", 0.619, 0.286, 0.7473], ["O", "2c", 0.645, 0.22, 0.0413], ["O", "2c", 0.646, 0.18, 0.3753], ["O", "2c", 0.663, 0.213, 0.6313], ["O", "2c", 0.743, 0.287, 0.2653], ["O", "2c", 0.76, 0.32, 0.5213], ["O", "2c", 0.761, 0.28, 0.8553], ["O", "2c", 0.787, 0.214, 0.1493], ["O", "2c", 0.834, 0.252, 0.9703], ["O", "2c", 0.851, 0.214, 0.4223], ["O", "2c", 0.874, 0.237, 0.6903], ["O", "2c", 0.939, 0.251, 0.3093], ["O", "2c", 0.952, 0.256, 0.5703], ["O", "2c", 0.954, 0.256, 0.0703], ["O", "2c", 0.967, 0.251, 0.8093]]}}, "notes_on_the_results": {"notes": ["Relaxed BaSm₂Ti₄O₁₂: space group Pm, 171 atoms in the primitive cell, 11.98 Å³ per atom, 5.99 g/cm³", "Neighbours: Ba1 has 12 O at 2.54 to 3.03 Å [distorted BaO₁₂ cuboctahedron]. Ba2 and Ba7 have 11 O at 2.67 to 3.13 Å. Ba3 and Ba9 have 10 O at 2.74 to 3.09 Å [2 more O at 3.53 to 3.56 Å]. Ba4 has 12 O at 2.73 to 3.38 Å [2 more O at 3.54 Å]. Ba5, Ba6 and Ba8 have 11 O at 2.64 to 3.28 Å [more O from 3.49 Å]. Sm1, Sm2, Sm4, Sm15, Sm16 and Sm18 have 10 O at 2.33 to 2.99 Å [more O from 3.17 Å]. Sm3, Sm11 and Sm17 have 10 O (8 at 2.33 to 2.67 and 2 at 2.99 to 3.06 Å) [more O from 3.10 Å]. Sm5 has 10 O at 2.33 to 2.96 Å [2 more O at 3.11 to 3.16 Å]. Sm6 has 12 O (8 at 2.36 to 2.58 and 4 at 3.04 to 3.11 Å) [distorted SmO₁₂ cuboctahedron]. Sm7 and Sm12 have 9 O at 2.36 to 2.66 Å [3 more O at 3.18 to 3.24 Å]. Sm8 and Sm13 have 10 O (8 at 2.35 to 2.49 and 2 at 3.03 to 3.11 Å) [more O from 3.39 Å]. Sm9 and Sm14 have 8 O at 2.29 to 2.70 Å [distorted SmO₈ cube; 4 more O at 3.07 to 3.09 Å]. Sm10 has 10 O (5 at 2.37 to 2.41 and 5 at 2.70 to 2.88 Å) [1 more O at 3.08 Å]. Ti1, Ti4 to Ti7, Ti9, Ti10, Ti12 to Ti16 and Ti18 have 6 O at 1.80 to 2.14 Å [TiO₆ octahedron, uneven bonds, angles 77 to 105°]. Ti2, Ti8 and Ti11 have 6 O (5 at 1.78 to 1.97 and 1 at 2.43 to 2.58 Å). Ti3 and Ti17 have 6 O (5 at 1.79 to 1.99 and 1 at 2.30 to 2.40 Å) [TiO₆ octahedron, uneven bonds, angles 74 to 107°]. O1 and O5 have 2 Ti at 1.95 to 1.98 Å (146 to 152° apart), 2 Sm at 2.42 to 2.70 Å and 1 Ba at 2.84 to 3.10 Å. O2, O6 to O8, O11, O12, O19, O20, O25, O26, O28, O32 to O34 and O71 have 2 Ti at 1.89 to 1.98 Å (145 to 159° apart), 1 Sm at 2.33 to 2.51 Å and 1 Ba at 2.72 to 3.04 Å. O3, O13 and O21 have 2 Ti at 1.89 to 1.96 Å (152 to 159° apart), 1 Sm at 2.47 to 2.66 Å and 1 Ba at 2.54 to 2.76 Å. O4, O10, O16, O24, O30, O31, O36, O43 to O45, O52, O61, O62 and O70 have 2 Ti at 1.88 to 2.11 Å (Ti–O–Ti 142 to 157°) and 2 Sm at 2.29 to 2.56 Å. O9, O35, O48 and O49 have 2 Ti at 1.94 to 2.05 Å (150 to 156° apart) and 3 Sm (2 at 2.32 to 2.59 and 1 at 2.96 to 3.11 Å). O14 and O22 have 2 Ti at 1.96 to 2.03 Å (150 to 151° apart) and 3 Sm at 2.44 to 2.70 Å. O15 has 2 Ti at 1.95 Å (168° apart), 1 Sm at 2.48 Å and 2 Ba at 2.57 and 3.30 Å. O17, O18, O46, O59 and O64 have 2 Ti at 1.86 to 1.99 Å (153 to 165° apart), 1 Sm at 2.38 to 2.59 Å and 2 Ba at 2.79 to 3.34 Å. O23 has 2 Ti at 1.90 Å (174° apart), 1 Sm at 2.44 Å and 1 Ba at 3.13 Å. O27 has 2 Ti at 1.95 Å (150° apart), 2 Sm at 2.41 and 2.70 Å and 1 Ba at 3.26 Å. O29 and O53 have 2 Ti at 1.83 to 1.90 Å (146 to 156° apart) and 1 Sm at 2.33 to 2.43 Å. O37, O40, O50, O55, O58, O65 and O68 have 2 Ti at 1.79 to 1.99 Å (130 to 139° apart) and 2 Ba at 2.64 to 2.92 Å. O38 has 2 Ti at 1.95 and 2.01 Å (167° apart), 1 Ba at 2.58 Å and 3 Sm (1 at 2.77, 1 at 2.79 and 1 at 2.99 Å). O39 and O57 have 2 Ti at 1.96 to 2.10 Å (159 to 160° apart) and 3 Sm (1 at 2.36 to 2.39 and 2 at 2.67 to 2.76 Å). O41 has 2 Ti at 1.85 and 2.06 Å (158° apart), 1 Sm at 2.60 Å and 2 Ba at 2.78 and 2.99 Å. O42 has 2 Ti at 1.89 and 2.30 Å, 3 Sm (1 at 2.41, 1 at 2.45 and 1 at 3.06 Å) and 1 Ba at 3.03 Å. O47 has 2 Ti at 1.78 and 1.99 Å (135° apart) and 2 Ba at 2.79 and 2.81 Å. O51 and O69 have 2 Ti (1 at 1.80 to 1.83 and 1 at 2.40 to 2.58 Å), 2 Sm at 2.46 to 2.67 Å and 2 Ba (1 at 2.87 and 1 at 3.28 to 3.38 Å). O54 and O72 have 2 Ti (1 at 1.81 to 1.84 and 1 at 2.43 Å), 2 Sm at 2.57 to 2.66 Å and 2 Ba at 2.89 to 3.09 Å. O56 has 2 Ti at 1.88 and 1.93 Å (166° apart) and 2 Sm at 2.67 and 2.88 Å. O60 has 2 Ti at 1.88 and 2.11 Å (149° apart) and 3 Sm (1 at 2.39, 1 at 2.45 and 1 at 3.00 Å). O63 has 2 Ti at 1.91 and 2.09 Å (157° apart) and 4 Sm (2 at 2.38 to 2.51 and 2 at 3.04 to 3.08 Å). O66 has 2 Ti at 2.04 and 2.14 Å (165° apart), 3 Sm (1 at 2.41, 1 at 2.50 and 1 at 2.88 Å) and 1 Ba at 2.94 Å. O67 has 2 Ti at 2.04 Å (155° apart) and 3 Sm (1 at 2.30, 1 at 2.58 and 1 at 3.03 Å). The shortest Sm–Ti distance is 3.11 Å, Ba–Ti 3.34 Å, Ti–Ti 3.42 Å, Ba–Sm 3.66 Å, Sm–Sm 3.77 Å and Ba–Ba 3.80 Å.", "DFT ends in this structure both from the starting structure and from a learned potential's guess. Those two relaxations were in r²SCAN, from whose result r²SCAN0 went on.", "Formation energy: −3.577 eV per atom, from bcc Ba (space group Im-3m), rhombohedral Sm (space group R-3m, with weak ferrimagnetic 5d moments in r²SCAN0), ω-Ti (space group P6/mmm, ferrimagnetic in the lowest state that our search found in r²SCAN0, unlike the real metal; r²SCAN0 puts this form 99 meV per atom lower than hcp Ti) and O₂ molecules.", "Holding 4f in the core can leave false steps in formation energy against La and Lu, which keep it in the valence. We haven't measured them in r²SCAN0. A frozen 4f shell overstates the lanthanides' contraction. In our r²SCAN tests against measured cells, insulators' volumes were typically 2% too large with Pr or Nd and 1 to 2% too small with Dy to Tm, against 0.5% too large with Y, La or Lu. Sm's empty 4f level may really lie below the conduction band, and narrow the gap.", "Magnetism: no moments. Sm's 4f moment is left out, since its 4f electrons are held in the core.", "r²SCAN had relaxed the crystal to 12.21 Å³ per atom.", "Band gap (r²SCAN0): 4.90 eV, direct, at Γ. On this structure r²SCAN's gap is 2.74 eV, and direct. r²SCAN0 is meant for wide gaps. In our tests, those that it put under 5 eV were 0.8 eV too wide on average."]}, "run_times": {"this_calculation": ["The learned potential PET-OMat, first guess at the structure, which DFT may not use (171 atoms): 76 s on 4 vCPUs (AMD EPYC).", "Our DFT code, r²SCAN single point, 5 runs (171 atoms): from 29 s (2 k-points) to 9.8 min (6 k-points, spin-polarised) on 16 vCPUs, summing to 25 min.", "Our DFT code, r²SCAN relaxation, 3 runs (171 atoms): from 3.9 min (6 k-points, 11 steps) to 20 min (8 k-points, spin-polarised, 12 steps) on 16 vCPUs, summing to 35 min.", "Our DFT code, r²SCAN0 relaxation (171 atoms, 2 k-points, 11 steps): 5.8 h on 32 vCPUs (Intel Xeon).", "Our DFT code, r²SCAN single point with band energies, 2 runs (171 atoms, 6 k-points): 4.6 min (bands at 11 k-points) and 13 min (bands at 42 k-points) on 16 vCPUs (Intel Xeon).", "Our DFT code, r²SCAN0 single point (171 atoms, 4 k-points): 62 min on 32 vCPUs (AMD EPYC).", "Together these used 240 vCPU-hours."]}}